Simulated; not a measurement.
{"formula": "Tl3Ho2ScSe6", "space_group": "C2/m", "property": "band gap", "method": {"name": "HSE06, without phonons or spin–orbit coupling, but for the values that name the coupling", "program": "our DFT code", "known_error": "In our tests on six semiconductors with 4f electrons in the core, HSE06's gap was narrower than the measured one, mostly an edge of absorption, by 0.35 eV on average and by up to 0.6."}, "notes": ["Real 4f levels can lie within the gap, and absorb light below it.", "Coordinates of k are in the reciprocal axes of the conventional cell.", "The remaining notes are on the crystal's structure and ground state.", "Ho is calculated as trivalent, with its 4f electrons held in the core, so their moment and levels are left out. Its PAW file is pslibrary's, regenerated with an added f projector that was set by agreement with VASP.", "The ground state's values with spin–orbit coupling are our DFT code's without it, plus the changes that VASP finds in r²SCAN, since our DFT code can't add it with our PAW files that hold 4f electrons in the core."], "values": {"band_gap_eV": 1.47, "gap_type": "indirect", "valence_top_at": "zone-boundary point k = (0, 0, 0.5)", "conduction_bottom_at": "zone-boundary point k = (0, 1, 0)", "least_direct_gap_eV": 1.96, "least_direct_gap_at": "zone-boundary point k = (0, 0, 0.5)", "band_gap_with_spin_orbit_eV": 1.39, "least_direct_gap_with_spin_orbit_eV": 1.79}, "structure": {"cell": {"a": 7.018, "b": 12.149, "c": 8.032, "beta": 106.92}, "sites": [["Tl", "2a", 0, 0, 0], ["Tl", "4g", 0, 0.3301, 0], ["Ho", "4h", 0, 0.1663, 0.5], ["Sc", "2d", 0, 0.5, 0.5], ["Se", "4i", 0.2453, 0, 0.704], ["Se", "8j", 0.2282, 0.3388, 0.7006]], "relaxed_in": "r²SCAN+rVV10", "starting_structure": "a calculated one from the Alexandria database"}, "ground_state": {"method": "r²SCAN+rVV10", "program": "our DFT code", "energy_above_hull_meV_per_atom": 4, "band_gap_eV": 1.2, "band_gap_with_spin_orbit_eV": 1.12, "magnetic_order_without_4f_moments": "none"}, "notes_on_the_results": {"notes": ["The gap with spin–orbit coupling is HSE06's, less the 0.08 eV that the coupling takes from the gap in VASP's r²SCAN on this structure. That is only an estimate. The least direct gap with it is estimated in the same way. The coupling can't be added in our DFT code, since our PAW files with 4f electrons in the core are only scalar-relativistic."]}, "run_times": {"this_property": ["Our DFT code, HSE06 single point with band energies (12 atoms, 48 k-points, bands at 5 k-points): 3.9 min on 16 vCPUs (Intel Xeon)."]}}